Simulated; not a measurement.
{"formula": "Ca5Bi2", "space_group": "C2/c", "property": "Bader charges", "method": {"name": "r²SCAN+rVV10, with Bader's analysis of the density", "program": "our DFT code", "known_error": "In our tests on over 100 crystals, our DFT code's and VASP's mean charges of an element differed by 0.01 e in the median, and by about 0.3 e at most, in perchlorates, where our DFT code's match a calculation with all the electrons."}, "notes": ["Sites are numbered by element in the order of the structure's list, and are given only where an element's atoms differ by 0.05 e or more.", "A Bader charge is not an oxidation state: in a salt it's usually smaller, and in an alloy it also counts how the atoms share the space.", "Our own script averages the atoms' charges, and gives any maximum of the density on a bond between two like atoms of a non-metal or metalloid to those atoms.", "Electrons between the atoms, as in an electride, count as an atom's unless the density has a maximum there.", "The values leave out spin–orbit coupling."], "caution": "The crystal's structure or ground state is in some doubt; see the notes after the results.", "values": {"mean_charges_e": {"Ca": 0.98, "Bi": -2.44}, "charges_of_unlike_sites_e": {"Ca1": 1.07, "Ca2": 1.18, "Ca3": 0.73}, "mean_basin_volumes_Å3": {"Ca": 24.4, "Bi": 61.7}}, "structure": {"cell": {"a": 17.044, "b": 6.822, "c": 8.496, "beta": 96.98}, "sites": [["Ca", "4e", 0, 0.1189, 0.25], ["Ca", "8f", 0.0937, 0.3701, 0.9262], ["Ca", "8f", 0.2233, 0.0777, 0.3196], ["Bi", "8f", 0.1042, 0.1889, 0.5802]], "relaxed_in": "r²SCAN+rVV10", "starting_structure": "a calculated one from the Alexandria database"}, "ground_state": {"method": "r²SCAN+rVV10", "program": "our DFT code", "energy_above_hull_meV_per_atom": 91, "magnetic_order": "ferromagnetic", "kind_of_order_is_decided_in_this_method": false}, "notes_on_the_results": {"notes": ["The remaining notes are on the crystal's structure and ground state.", "The magnetic order is undecided, since a rougher run with opposed spins, which are slight within the atomic spheres, ended near or below parallel spins and wasn't followed up. DFT often gives a metal weak moments that the real one lacks, so this one's may not be real."]}, "run_times": {"this_property": ["Our DFT code, r²SCAN+rVV10 single point with Bader charges (14 atoms, 192 k-points, spin-polarised): 69 s on 16 vCPUs (AMD EPYC)."]}}